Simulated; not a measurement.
{"formula": "C6H18I6N2Pb", "space_group": "P2_1/c", "property": "relaxed structure and formation energy", "method": {"name": "r²SCAN+rVV10", "program": "our DFT code", "known_error": "On molecular and organic crystals with hydrogen in our tests, none with a Hubbard U, it put 14 formation energies 0.1 eV per atom below their measured enthalpies, and made volumes 5% too small, on average. Its competing phases and elements may have used any of our builds. Put on one zero, their energies agreed within 0.13 meV per atom in nine of ten, but about one magnetic run in fifty ended in another state."}, "notes": ["A learned potential took the relaxation's first steps, and DFT finished it. No distortion of lower symmetry was looked for, except any that an order of spins or orbitals brings, so the crystal may be unstable against one.", "The values with spin–orbit coupling rest on a further run, with no atom moved. All the others leave it out. In our tests on six compounds, our DFT code and VASP differed by 0.01 eV per atom on average in the coupling's effect on the formation energy.", "The hull is built from a list of measured and predicted phases of these elements, in the same method. Most of those were relaxed by a learned potential and then loosely by DFT, which in a few left the potential's cell as it was.", "Without spin–orbit coupling, which lowers free atoms of Tl, Pb, Bi and Po, the cohesive energy is too high.", "The formation energy leaves out zero-point energy, which matters with so much hydrogen, and in our tests those of compounds rich in N–H bonds lay 0.06 to 0.19 eV per atom below their measured enthalpies.", "An organic compound can lie far above the hull and still keep, since its bonds change only over high barriers.", "The groups are judged by their atoms' distances, and leave out bonds to metals.", "A label such as H1 counts that element's sites, in the structure's order.", "The formation energy is relative to N₂ molecules, H₂ molecules, fcc Pb, graphite and solid I₂.", "Our list of phases has no other structure of this formula, so none was compared.", "Without spin–orbit coupling, the gap in r²SCAN+rVV10 of a halide of Tl or Pb is typically about 10% too narrow.", "With spin–orbit coupling a gap in r²SCAN+rVV10 is usually too narrow, so it needn't be nearer the real one than the gap without."], "caution": "Some of these results are doubtful; see the notes after them.", "structure": {"cell": {"a": 13.885, "b": 8.977, "c": 8.468, "beta": 98.3}, "sites": [["N", "4e", 0.1883, 0.047, 0.6083], ["H", "4e", 0.1341, 0.5173, 0.0467], ["H", "4e", 0.1757, 0.1574, 0.5776], ["H", "4e", 0.1854, 0.0388, 0.7294], ["H", "4e", 0.2459, 0.7289, 0.0508], ["H", "4e", 0.2862, 0.0206, 0.4446], ["H", "4e", 0.3019, 0.6782, 0.2426], ["H", "4e", 0.3394, 0.0756, 0.6385], ["H", "4e", 0.4051, 0.6621, 0.5797], ["H", "4e", 0.4092, 0.6838, 0.9487], ["Pb", "2a", 0, 0, 0], ["C", "4e", 0.286, 0.0013, 0.5719], ["C", "4e", 0.3045, 0.6608, 0.1152], ["C", "4e", 0.3987, 0.7176, 0.0685], ["I", "4e", 0.0451, 0.6977, 0.8176], ["I", "4e", 0.2269, 0.0748, 0.0314], ["I", "4e", 0.472, 0.1355, 0.2815]], "relaxed_in": "r²SCAN+rVV10", "before_relaxation": {"source": "a measured one from the Crystallography Open Database", "space_group": "P2_1/c", "cell": {"a": 14.074, "b": 9.038, "c": 8.472, "beta": 99.25}, "sites": [["N", "4e", 0.189, 0.0505, 0.6061], ["H", "4e", 0.1429, 0.5058, 0.0468], ["H", "4e", 0.1787, 0.1476, 0.58], ["H", "4e", 0.1864, 0.0375, 0.7118], ["H", "4e", 0.2497, 0.7165, 0.0601], ["H", "4e", 0.2899, 0.0199, 0.4577], ["H", "4e", 0.3059, 0.6693, 0.2321], ["H", "4e", 0.3369, 0.0666, 0.6358], ["H", "4e", 0.3983, 0.676, 0.5733], ["H", "4e", 0.4017, 0.6848, 0.9579], ["Pb", "2a", 0, 0, 0], ["C", "4e", 0.2865, 0.0048, 0.5724], ["C", "4e", 0.3039, 0.6568, 0.1155], ["C", "4e", 0.3986, 0.7145, 0.0695], ["I", "4e", 0.0411, 0.6998, 0.8162], ["I", "4e", 0.2243, 0.0702, 0.0349], ["I", "4e", 0.4743, 0.1345, 0.2776]]}}, "values": {"formation_energy_eV_per_atom": -0.284, "energy_above_hull_meV_per_atom": 65, "cohesive_energy_eV_per_atom": 3.61, "band_gap_eV": 2.55, "gap_is_direct": false, "least_direct_gap_eV": 2.56, "density_g_per_cm3": 3.46, "volume_Å3_per_atom": 15.82, "magnetic_order": "none", "formation_energy_with_spin_orbit_eV_per_atom": -0.273, "band_gap_with_spin_orbit_eV": 1.73, "least_direct_gap_with_spin_orbit_eV": 1.73, "covalent_groups_of_non_metals_per_formula_unit": {"C3H9IN": 2}, "dimensions_of_bonding": 2, "is_polar": false, "nearest_neighbours_Å": {"N–H": 1.03, "H–C": 1.09, "C–I": 2.17, "H–I": 2.55, "Pb–I": 3.2}, "neighbours": {"N": "3 H at 1.03 Å and 1 C at 1.49 Å", "H1, H2 and H3": "1 N at 1.03 Å, facing 1 I at 2.55 to 2.69 Å (N–H···I 154 to 161°)", "H4, H5, H6, H7, H8 and H9": "1 C at 1.09 to 1.10 Å", "Pb": "6 I (2 at 3.20, 2 at 3.21 and 2 at 3.23 Å) [PbI₆ octahedron, angles 85 to 95°]", "C1": "2 H at 1.09 Å (108° apart), 1 N at 1.49 Å and 1 C at 1.51 Å (N–C–C 110°)", "C2": "2 H at 1.10 Å (106° apart) and 2 C at 1.51 Å (C–C–C 113°)", "C3": "2 H at 1.09 Å (110° apart), 1 C at 1.51 Å and 1 I at 2.17 Å (C–C–I 114°)", "I1": "1 H at 2.69 Å (bonded to another atom) and 2 Pb at 3.21 and 3.23 Å (Pb–I–Pb 147°)", "I2": "2 H at 2.55 and 2.56 Å (bonded to other atoms) and 1 Pb at 3.20 Å", "I3": "1 C at 2.17 Å"}, "lowest_mixture_of_other_formulas": [{"formula": "CH4", "space_group": "I-43m", "share_of_atoms": 0.379, "formation_energy_eV_per_atom": -0.258, "structure_is_from": "the Materials Project"}, {"formula": "NH4I3", "space_group": "Pnma", "share_of_atoms": 0.242, "formation_energy_eV_per_atom": -0.387, "structure_is_from": "the Materials Project"}, {"formula": "NH4I", "space_group": "P4/nmm", "share_of_atoms": 0.182, "formation_energy_eV_per_atom": -0.499, "structure_is_from": "the Materials Project"}, {"formula": "C", "share_of_atoms": 0.106}, {"formula": "PbI2", "space_group": "P6_3mc", "share_of_atoms": 0.091, "formation_energy_eV_per_atom": -0.732, "structure_is_from": "the Materials Project"}], "energy_above_that_mixture_meV_per_atom": 65}, "measured": ["Measured at 173 K: a = 14.074 Å, b = 9.038 Å, c = 8.472 Å and β = 99.25° (Lemmerer and Billing, CrystEngComm, 2009; COD 7212004). The relaxed volume is 1.8% smaller. In the measured cell, the relaxed fractional coordinates put every atom but H within 0.07 Å of its measured place, and every H within 0.17 Å. A measured place of H is often rough, above all where it was found with X-rays, which hardly see H and put it too near the atom that it is bonded to.", "Measured: volume 16.12 Å³/atom (173 K, diffraction)."], "notes_on_the_results": {"notes": ["Through its 6 I, Pb shares corners with 4 Pb (Pb–I–Pb 147°). That count leaves out N and C.", "The strongest bonds, judged by their lengths, form layers and separate C₃H₉NI groups, and the shortest contact between those is H–H at 2.46 Å. That joins two of one kind of part, and not parts of different kinds. Between atoms other than H it is N–I at 3.51 Å.", "The relaxed crystal is itself among the listed phases, and the Materials Project or the COD lists a sample in its space group.", "No moments survive from a start with parallel spins.", "The band gap is indirect, from the zone-boundary point k = (0.5, 0, 0) to Γ. At their nearest, the two edges' k-points lie 0.23 Å⁻¹ apart. The least direct gap lies at the zone-boundary point k = (0.5, 0, 0). Here k is in the reciprocal axes of the conventional cell.", "Its band edges weren't searched for again with spin–orbit coupling, so its gap with that may be too wide."]}, "run_times": {"relaxation_and_ground_state": ["The learned potential PET-MAD, first guess at the structure, which DFT may not use (66 atoms): 25 s on 4 vCPUs (AMD EPYC).", "Our DFT code, r²SCAN+rVV10 single point, 2 runs (66 atoms): 8 s (8 k-points) and 21 s (12 k-points, spin-polarised) on 16 vCPUs (AMD EPYC).", "Our DFT code, r²SCAN+rVV10 relaxation, 2 runs (66 atoms): 33 s (48 k-points, 2 steps) and 45 s (12 k-points, 11 steps) on 16 vCPUs (AMD EPYC).", "Our DFT code, r²SCAN+rVV10 single point with band energies, 2 runs (66 atoms, 12 k-points): 15 s (bands at 10 k-points) and 30 s (bands at 43 k-points) on 16 vCPUs (AMD EPYC).", "Our DFT code, r²SCAN+rVV10+SOC single point with band energies (66 atoms, 8 k-points, bands at 12 k-points): 39 s on 16 vCPUs (AMD EPYC).", "Together these used 53 vCPU-minutes."]}}